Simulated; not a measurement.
{"property": "core-level binding energies and their shifts (XPS)", "surface": "Si₀.₅Ge₀.₅(100)-(2×1), with one H on each dimer atom", "species": "SF4 (sulfur tetrafluoride), after a reaction on the surface. It is split into F3S (bonded to the surface's Ge) and F (bonded to the surface's Si). Within the adsorbate 1 S–F bond opened. Within the slab 1 Ge–Si bond opened.", "structure_from": "r²SCAN+rVV10 in our DFT code relaxed it, after a search with a learned potential. That search was for the whole adsorbate and met this product on the way, so other products may lie lower, and the barrier to it wasn't calculated. In that functional it lies at -1.84 eV from the clean slab and the free adsorbate.", "series": ["Core levels of the products of the adsorption of fluorinating gases on Si₀.₅Ge₀.₅(100)-(2×1), with one H on each dimer atom, changing the gas", "Core levels of the products of the adsorption of compounds of S on Si₀.₅Ge₀.₅(100)-(2×1), with one H on each dimer atom, changing the ligands", "Core levels of the products of the adsorption of the compounds MF4 on Si₀.₅Ge₀.₅(100)-(2×1), with one H on each dimer atom, changing the central atom M"], "slab": "The slab was cut from the bulk crystal, with 7 atomic layers and an H-capped back. The lowest 2 layers and their H are held. Here its cell has 28 Si, 28 Ge, 24 H, S and 4 F in all, on 1.22 nm², which makes 0.82 of the added species per nm². The alloy is one random arrangement, with each layer half Ge and every dimer Si–Ge, whereas Ge gathers at a real face.", "definition": "A binding energy is the energy that takes one electron out of that atom's core shell, with the other electrons relaxed and the nuclei held, as in the main line of an X-ray photoelectron spectrum (XPS). It counts from the clean face's vacuum level, with the substrate's own lines held where they are on the clean face, as spectra are aligned in practice. A measured spectrum counts from the sample's Fermi level, and so lies several eV lower, so it's the distances between the lines here, the substrate's included, that compare with one. A shift is this line less the other, so that a positive one is a higher binding energy. Its initial-state part is the change in the depth of the shell's Kohn–Sham level without a hole, and its final-state part is the rest, which is negative where the hole is better screened. Satellites, multiplets and vibrations are left out.", "method": "Plane-wave PAW DFT in VASP 6.6.1, in r²SCAN, HSE06 and PBEsol, all on that one structure, with a cutoff of 450 eV, real-space projectors, Gaussian smearing of 0.05 eV, a shifted 2×2 mesh, and the Coulomb kernel cut off across the vacuum. The PAW files are Si_GW, Ge_d, H, S_GW and F. Each energy is the difference of two self-consistent total energies, with and without the hole (ΔSCF). The hole is spherical and has no spin, and the rest of the core is frozen. The runs have no spin. The electron leaves the slab. Our own classical correction turns the thin slab, with a hole in every cell, into a thick solid with one hole. It treats the hole as a charge in a layered dielectric (after Komsa and Pasquarello, Phys. Rev. Lett. 110, 095505, 2013), whose permittivity is the slab's own answer to a field in r²SCAN. With a hole the bands' fillings are held, with few or no empty bands, so VASP's warnings of too few bands and of their order are expected. The energy is minimised until a step gains under 3 meV, or for at most 16 steps (twice, if those still gain over 30), in PBEsol from the ground state's orbitals, and then in each other functional from the last one's. That aims at the state which grows out of the ground state, though where the hole pulls an empty level down, electrons can drift into it. Ge's 3d shell is in the valence, so a hole in its 3p shell stands in for one in 3d. HSE06 took one point of that mesh, plus r²SCAN's change from there to the whole mesh. Charges are Bader's, from critic2, and count the hole's own. They're only a rough guide to a shift, since a hole makes its atom's basin swell, and the border between two atoms of one element moves easily. So a species' gain of Bader electrons overstates what the hole draws from the slab, most of all where its atom is bonded to the surface. A bond here is a distance within about 0.4 Å of the sum of two covalent radii.", "scale": "The calculation gives only differences, so each functional is made to match one measured line of each element, which no shift depends on: S 2p3/2 at 170.2 eV in H2S gas (as given by Jolly, 1980); F 1s at 694.31 eV in HF gas (as given by Beach, 1985); Si 2p3/2 at 107.1 eV in SiH4 gas (our estimate from the 107.3 eV that Ozaki et al., 2016 give for Si 2p, which we take for the doublet's centre); Ge 3d5/2 at 36.85 eV in GeH4 gas (our estimate from the unresolved doublet's 36.9 eV in Perry and Jolly, 1973, on a later calibration).", "known_errors": "Our lab check was on bare and ended faces of Si, Ge, diamond and SiC, small organic molecules on Si and Ge, and bare III–V faces. r²SCAN missed 31 measured shifts between two lines of one element in one sample by 0.12 eV on average, or 25% of their mean size (HSE06 by 0.12 eV and PBEsol by 0.14 eV), and by 0.6 at most, and had the right sign in 24 of the 25 of 0.2 eV or more. It missed 6 distances between lines of unlike elements by 0.17 eV on average, or 0.06% (HSE06 by 0.16 eV and PBEsol by 0.24 eV), and by 0.3 at most. In a change of those from one species or surface to another it missed by 0.23 eV, or 25% of the changes' mean size. That met our own marks. It had no case like this one, with such a species on this sort of substrate, so these values' errors may be larger. On the molecules by which we chose the PAW files, r²SCAN's shifts differed on average from those of all-electron PySCF, whose whole core relaxes, by 0.29 eV for S (6%; 6 molecules; 0.05 eV in the final-state part alone), 0.03 eV for F (3%; 8 molecules; 0.01 eV in the final-state part alone), 0.18 eV for Si (7%; 6 molecules; 0.11 eV in the final-state part alone) and 0.04 eV for Ge (1%; 5 molecules; 0.10 eV in the final-state part alone). In tests on a few insulators and semiconductors, a line moved by 0.03 eV on average and 0.16 at most with the holes twice as far apart, at the same coverage (21 holes, in PBEsol); by 0.03 eV on average and 0.10 at most with a thicker slab (9 holes, in PBEsol); by 0.01 eV on average and 0.08 at most with a finer k-mesh (15 holes, in PBEsol); by 0.03 eV on average and 0.13 at most with a cutoff of 600 eV and exact projectors (9 holes, in r²SCAN). Between our thin slabs of one compound, the distance of the substrate's own lines from each other varies by up to about 0.4 eV (0.7 in SrTiO₃). No shift of a surface species from a free molecule was checked against measurements, and such a one also has the error of the face's vacuum level. The lines are for this coverage, and include the field of the species in the other cells. In three PBEsol tests outside metals, a quarter of the coverage moved a line by 0.14 to 0.37 eV, or 14 to 27% of the species' change to the vacuum level. A line also depends on its structure: bonds 0.02 Å shorter moved one molecule's Hf 4f by 0.22 eV.", "substrate": {"about": "Its own lines are of a hole on one atom near the clean slab's middle, which is only 4 Å under its outermost atoms, moved by their initial-state shifts to the mean of that element's atoms there.", "binding_energy_eV": {"Si 2p3/2": {"r²SCAN": 103.95, "HSE06": 104.0, "PBEsol": 104.08}, "Ge 3d5/2": {"r²SCAN": 33.63, "HSE06": 33.68, "PBEsol": 33.69}}, "standard_deviation_of_those_atoms'_levels_in_r²SCAN_eV": {"Si": 0.18, "Ge": 0.12}, "electronic_permittivity_in_the_slab's_middle_in_r²SCAN": 12.2, "change_of_the_vacuum_level_from_the_clean_face's_in_r²SCAN_eV": 0.57}, "lines": [{"line": "S 2p3/2", "atom": "S1", "which_is": "S in F3S, bonded to 3 F, and to Ge of the surface", "atoms_like_it_with_itself": 1, "bond_lengths_ang": {"F": [1.59, 1.71, 1.75], "surface Ge": [2.33]}, "height_over_the_clean_face's_outermost_heavy_atom_ang": 2.3, "doubt": "Its energy was slow to settle, probably as electrons drifted into a level that the hole pulls down. So every functional's value may include some or all of that transfer, and a measured line may be split, or lie higher. ", "binding_energy_eV": {"r²SCAN": 171.05, "HSE06": 171.3, "PBEsol": 170.85}, "shifts": [{"from": "free SF4's S bonded to 4 F", "eV": {"r²SCAN": -6.36, "HSE06": -6.46, "PBEsol": -6.2}, "initial-state_part_in_r²SCAN_eV": -3.11, "final-state_part_in_r²SCAN_eV": -3.25}], "in_r²SCAN": {"bader_charge_without_and_with_the_hole_e": [1.47, 1.26], "species'_gain_of_bader_electrons_with_the_hole": 0.52, "correction_for_the_hole's_images_already_included_eV": 2.54}}, {"line": "F 1s", "atom": "F2", "which_is": "F, bonded to Si of the surface", "atoms_like_it_with_itself": 1, "bond_lengths_ang": {"surface Si": [1.61]}, "height_over_the_clean_face's_outermost_heavy_atom_ang": 0.9, "binding_energy_eV": {"r²SCAN": 690.27, "HSE06": 690.14, "PBEsol": 690.18}, "shifts": [{"from": "free SF4's F bonded to S (the mean of 4 such atoms, at 693.94 eV in r²SCAN, which lie from 692.80 to 695.08)", "eV": {"r²SCAN": -3.67, "HSE06": -3.78, "PBEsol": -3.71}, "initial-state_part_in_r²SCAN_eV": -1.62, "final-state_part_in_r²SCAN_eV": -2.05}], "in_r²SCAN": {"bader_charge_without_and_with_the_hole_e": [-0.86, -0.06], "species'_gain_of_bader_electrons_with_the_hole": 0.17, "correction_for_the_hole's_images_already_included_eV": 2.41}}, {"line": "F 1s", "atom": "F3", "which_is": "F in F3S, bonded to S", "atoms_like_it_with_itself": 2, "bond_lengths_ang": {"S": [1.75]}, "height_over_the_clean_face's_outermost_heavy_atom_ang": 2.0, "binding_energy_eV": {"r²SCAN": 688.79, "HSE06": 688.64, "PBEsol": 688.82}, "shifts": [{"from": "free SF4's F bonded to S (the mean of 4 such atoms, at 693.94 eV in r²SCAN, which lie from 692.80 to 695.08)", "eV": {"HSE06": -5.28, "PBEsol": -5.07}, "initial-state_part_in_r²SCAN_eV": -2.6, "final-state_part_in_r²SCAN_eV": -2.55}], "in_r²SCAN": {"bader_charge_without_and_with_the_hole_e": [-0.66, 0.02], "species'_gain_of_bader_electrons_with_the_hole": 0.27, "range_of_the_like_atoms'_initial-state_shifts_from_this_one_eV": [0.0, 0.24], "correction_for_the_hole's_images_already_included_eV": 2.67}}, {"line": "F 1s", "atom": "F4", "which_is": "F in F3S, bonded to S", "atoms_like_it_with_itself": 1, "bond_lengths_ang": {"S": [1.59]}, "height_over_the_clean_face's_outermost_heavy_atom_ang": 2.8, "doubt": "Its energy was slow to settle, probably as electrons drifted into a level that the hole pulls down. So every functional's value may include some or all of that transfer, and a measured line may be split, or lie higher. ", "binding_energy_eV": {"r²SCAN": 691.04, "HSE06": 691.02, "PBEsol": 690.97}, "shifts": [{"from": "free SF4's F bonded to S (the mean of 4 such atoms, at 693.94 eV in r²SCAN, which lie from 692.80 to 695.08)", "eV": {"PBEsol": -2.91}, "initial-state_part_in_r²SCAN_eV": -0.61, "final-state_part_in_r²SCAN_eV": -2.29}], "in_r²SCAN": {"bader_charge_without_and_with_the_hole_e": [-0.66, 0.03], "species'_gain_of_bader_electrons_with_the_hole": 0.44, "correction_for_the_hole's_images_already_included_eV": 2.67}}, {"line": "Si 2p3/2", "atom": "Si5", "which_is": "surface Si bonded to H, Si and Ge, and to F of the species", "atoms_like_it_with_itself": 1, "bond_lengths_ang": {"H": [1.49], "Si": [2.34], "Ge": [2.37], "species F": [1.61]}, "height_over_the_clean_face's_outermost_heavy_atom_ang": 0.0, "binding_energy_eV": {"r²SCAN": 105.23, "HSE06": 105.27, "PBEsol": 105.19}, "shifts": [{"from": "the substrate's own line", "eV": {"r²SCAN": 1.28, "HSE06": 1.27, "PBEsol": 1.11}, "initial-state_part_in_r²SCAN_eV": 0.54, "final-state_part_in_r²SCAN_eV": 0.74}], "in_r²SCAN": {"bader_charge_without_and_with_the_hole_e": [1.54, 0.72], "correction_for_the_hole's_images_already_included_eV": 2.3}}, {"line": "Ge 3d5/2", "atom": "Ge6", "which_is": "surface Ge bonded to H, Si and Ge, and to S of the species", "atoms_like_it_with_itself": 1, "bond_lengths_ang": {"H": [1.55], "Si": [2.4], "Ge": [2.42], "species S": [2.33]}, "height_over_the_clean_face's_outermost_heavy_atom_ang": -0.1, "binding_energy_eV": {"r²SCAN": 34.27, "HSE06": 34.39, "PBEsol": 34.24}, "shifts": [{"from": "the substrate's own line", "eV": {"r²SCAN": 0.63, "HSE06": 0.71, "PBEsol": 0.55}, "initial-state_part_in_r²SCAN_eV": 0.37, "final-state_part_in_r²SCAN_eV": 0.26}], "in_r²SCAN": {"bader_charge_without_and_with_the_hole_e": [0.5, 0.19], "correction_for_the_hole's_images_already_included_eV": 2.36}}], "agreement_of_the_functionals": {"shifts_whose_sign_they_agree_on": 6, "shifts_whose_sign_they_disagree_on": 0, "their_mean_span": "0.16 eV, or 5% of the shifts' mean size"}, "clean_face's_top_atoms'_binding_energies_in_r²SCAN_eV": ["Ge bonded to H, 2 Ge and Si, 0.0 Å deep: 33.85", "Si bonded to H and 3 Ge, 0.0 Å deep: 104.17", "Ge bonded to H, 2 Si and Ge, 0.0 Å deep: 33.84", "Ge bonded to H and 3 Si, 0.0 Å deep: 33.86", "Si bonded to H, Si and 2 Ge, 0.1 Å deep: 104.14", "Si bonded to H, 2 Si and Ge, 0.1 Å deep: 104.13", "Ge bonded to Si and 3 Ge, 1.2 Å deep: 33.63", "Si bonded to Si and 3 Ge, 1.3 Å deep: 103.95"], "structure": {"about": "In Å, with z along the outward normal. The atoms with lines are numbered, and the rest of the species and the slab's nearest atoms follow.", "cell_ang": [[11.067, 0.0, 0.0], [0.0, 11.067, 0.0], [0.0, 0.0, 22.0]], "atoms": ["S1 0.00 0.00 0.00", "F2 2.10 -1.99 -1.39", "F3 -1.65 -0.53 -0.27", "F4 0.31 -1.48 0.48", "Si5 3.08 -2.92 -2.25", "Ge6 0.07 0.10 -2.33", "F 1.67 0.34 0.12", "H 3.87 -3.75 -1.29", "H -1.00 1.22 -2.31", "Si 1.73 -4.26 -3.61", "Ge 4.52 -1.50 -3.50", "Si -1.01 -1.63 -3.59", "Ge 1.88 1.23 -3.48", "H -2.24 -3.04 -0.93", "H 3.36 2.60 -0.90", "H -2.59 2.75 -0.91", "Si -1.88 -3.42 -2.32", "Si -2.39 -0.16 -4.89", "Ge 0.38 2.62 -4.85"]}, "run_times": ["the ground state of a slab in VASP, in PBEsol and then r²SCAN, with its answer to a field (85 atoms): 741 s on 16 vCPUs (AMD EPYC).", "the ground state of a slab in VASP, in PBEsol and then r²SCAN and then HSE06 (85 atoms): 1,178 s on 16 vCPUs (Intel Xeon).", "a core hole of a slab in VASP, in PBEsol and then r²SCAN, 6 runs (85 atoms): 297 to 556 s each on 16 vCPUs (AMD EPYC, Intel Xeon).", "a core hole of a slab in VASP, in PBEsol and then r²SCAN and then HSE06, 6 runs (85 atoms): 605 to 881 s each on 16 vCPUs (AMD EPYC, Intel Xeon)."]}